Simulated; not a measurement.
{"formula": "La5AuSe4", "space_group": "Immm", "property": "surface energy and work function", "of": {"face": "(1 0 5)", "termination": "La5AuSe4, with La5AuSe4 at 3.05 Å beneath it as cut"}, "method": {"name": "r²SCAN+rVV10 on a slab", "program": "dft", "known_error": "In our r²SCAN tests, work functions were 0.2 eV too low on average and up to 0.7 (37 faces of 16 crystals), and five elements' mean surface energies within 21% of measurement; compounds' are untested."}, "notes": ["The surface stress is rough: in our test on one face of a metal, it went from 0.8 to 1.9 N/m with the mesh and the thickness.", "The cut breaks 8.5 La–Se (3.02 to 3.07 Å) and 2.1 La–Au (3.05 Å) bonds per nm², for the two new faces together.", "The slab is bare and stoichiometric. A learned potential (PET-OMat) chose its cut and starting positions, from which r²SCAN+rVV10 relaxed it. A reconstruction may have been missed, and no other thickness was tried.", "The values leave out spin–orbit coupling."], "values": {"surface_energy_J_per_m2": 0.77, "work_function_eV": 2.62, "tensile_surface_stress_averaged_over_directions_N_per_m": 1.2, "outer_atoms_move_out_from_slab_middle_A": {"La": -0.13, "Se": 0.14, "Au": -0.1}}, "structure": {"cell": {"a": 4.279, "b": 6.144, "c": 21.75}, "sites": [["La", "2a", 0, 0, 0], ["La", "4i", 0, 0, 0.199], ["La", "4i", 0, 0, 0.4002], ["Au", "2d", 0.5, 0, 0.5], ["Se", "4j", 0.5, 0, 0.1011], ["Se", "4j", 0.5, 0, 0.299]], "relaxed_in": "r²SCAN+rVV10", "starting_structure": "a calculated one from the Alexandria database", "slab": {"atoms": 40, "thickness_A": 12.2, "surface_cell": {"a": 6.14, "b": 15.56, "gamma": 101.4}}}, "ground_state": {"method": "r²SCAN+rVV10", "program": "dft", "energy_above_hull_meV_per_atom": 24, "magnetic_order": "none"}, "run_times": {"this_property": ["The learned potential PET-OMat, first guess at the structure, which DFT may not use (10 atoms): 8 s on 4 vCPUs (AMD EPYC).", "The learned potential PET-OMat, screening and relaxations of candidate slabs, 3 runs (at most 112 atoms): from 25 s (1 face) to 3.8 min (14 faces) on 16 vCPUs, summing to 5.2 min.", "r²SCAN+rVV10 relaxation in a fixed cell, 7 runs (cell with vacuum): from 19 s (10 atoms, 54 k-points, 5 steps) to 2.1 min (60 atoms, 18 k-points, 5 steps) on 16 vCPUs, summing to 9.2 min.", "r²SCAN+rVV10 single point, 12 runs: from 28 s (10 atoms, 702 k-points) to 2.5 min (20 atoms, 378 k-points) on 16 vCPUs, summing to 12 min.", "Together these used 7.2 vCPU-hours.", "These runs were for 7 cuts of its faces together."]}}